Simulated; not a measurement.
{"formula": "Mn5Rh6As", "space_group": "Immm", "property": "relaxed structure and formation energy", "method": {"name": "r²SCAN", "program": "dft", "known_error": "On magnetic metals in our tests, it missed measured formation enthalpies by 0.08 eV per atom and volumes by 2% on average. Its competing phases and elements may have used any of our builds. Put on one zero, their energies agreed within 0.13 meV per atom in nine of ten, but about one magnetic run in fifty ended in another state."}, "notes": ["A learned potential took the relaxation's first steps, and DFT finished it. No distortion of lower symmetry was looked for, except any that an order of spins or orbitals brings, so the crystal may be unstable against one.", "The hull is built from a list of measured and predicted phases of these elements, in the same method. Most of those were relaxed by a learned potential and then loosely by DFT, which in a few left the potential's cell as it was.", "In our tests the cohesive energies of 22 transition metals missed by 0.4 eV per atom on average, and a compound carries its elements' errors in proportion.", "The states at the Fermi level are averaged over about 0.1 eV.", "A label such as Mn1 counts that element's sites, in the structure's order.", "Our list of phases has no other structure of this formula, so none was compared.", "r²SCAN can give a metal moments that are too large, or that the real one lacks, and can choose the wrong order.", "r²SCAN's large moments on Mn made several metals' volumes over 5% too large in our tests."], "values": {"formation_energy_eV_per_atom": -0.486, "energy_above_hull_meV_per_atom": 0, "cohesive_energy_eV_per_atom": 4.79, "band_gap_eV": 0.0, "states_at_fermi_level_per_eV_per_atom": 0.51, "unenhanced_sommerfeld_coefficient_mJ_per_K2_per_mol_of_atoms": 1.19, "density_g_per_cm3": 9.6, "volume_Å3_per_atom": 13.94, "magnetic_order": "ferromagnetic", "kind_of_order_is_decided_in_this_method": true, "net_moment_μB_per_formula_unit": 22.37, "dimensions_of_bonding": 3, "is_polar": false, "nearest_neighbours_Å": {"Rh–As": 2.57, "Mn–Rh": 2.61}, "neighbours": {"Mn1": "8 Rh (4 at 2.61 and 4 at 2.66 Å), 4 Mn at 3.02 Å and 2 As at 3.03 Å", "Mn2": "8 Rh (6 at 2.61 and 2 at 2.67 Å) and 4 Mn (2 at 2.98 and 2 at 3.03 Å)", "Mn3": "8 Rh (4 at 2.64, 2 at 2.65 and 2 at 2.66 Å) and 6 Mn (2 at 2.98, 2 at 3.02 and 2 at 3.03 Å)", "Rh1": "2 As at 2.59 Å, 6 Mn (2 at 2.65, 2 at 2.66 and 2 at 2.67 Å) and 5 Rh (1 at 2.91 and 4 at 3.00 Å)", "Rh2": "1 As at 2.57 Å, 7 Mn (4 at 2.61, 2 at 2.64 and 1 at 2.66 Å) and 6 Rh at 2.97 to 3.10 Å", "As": "8 Rh (4 at 2.57 and 4 at 2.59 Å) and 6 Mn (2 at 3.03 and 4 at 3.10 Å)"}, "lowest_mixture_of_other_formulas": [{"formula": "MnRh", "space_group": "Pm-3m", "share_of_atoms": 0.75, "formation_energy_eV_per_atom": -0.42, "structure_is_from": "the Materials Project"}, {"formula": "Rh2As", "space_group": "Fm-3m", "share_of_atoms": 0.125, "formation_energy_eV_per_atom": -0.525, "structure_is_from": "the Materials Project"}, {"formula": "MnRhAs", "space_group": "P-62m", "share_of_atoms": 0.125, "formation_energy_eV_per_atom": -0.518, "structure_is_from": "the Materials Project"}], "energy_above_that_mixture_meV_per_atom": -41}, "structure": {"cell": {"a": 4.29, "b": 6.059, "c": 12.872}, "sites": [["Mn", "2a", 0, 0, 0], ["Mn", "4i", 0, 0, 0.3265], ["Mn", "4j", 0.5, 0, 0.1657], ["Rh", "4h", 0, 0.2402, 0.5], ["Rh", "8l", 0, 0.2552, 0.1632], ["As", "2d", 0.5, 0, 0.5]], "relaxed_in": "r²SCAN", "before_relaxation": {"source": "a calculated one from the Alexandria database", "space_group": "Immm", "cell": {"a": 4.313, "b": 6.084, "c": 12.943}, "sites": [["Mn", "2a", 0, 0, 0], ["Mn", "4i", 0, 0, 0.3272], ["Mn", "4j", 0.5, 0, 0.1658], ["Rh", "4h", 0, 0.2426, 0.5], ["Rh", "8l", 0, 0.2538, 0.1641], ["As", "2d", 0.5, 0, 0.5]]}}, "notes_on_the_results": {"notes": ["The formation energy is relative to antiferromagnetic δ-Mn (lower in r²SCAN than its usual form), fcc Rh and black As (not its usual form).", "The relaxed crystal is itself among the listed phases, one built by analogy with a form of Rh₆Zn₅As."]}, "run_times": {"relaxation_and_ground_state": ["The learned potential PET-OMat, first guess at the structure, which DFT may not use (12 atoms): 7 s on 4 vCPUs (Intel Xeon).", "r²SCAN single point, 8 runs (12 atoms, spin-polarised): from 29 s (72 k-points) to 66 s (243 k-points, light settings) on 4 vCPUs (Intel Xeon), summing to 6.0 min.", "r²SCAN single point, 26 runs (spin-polarised): from 12 s (24 atoms, 160 k-points, light settings) to 2.6 min (24 atoms, 216 k-points, light settings) on 16 vCPUs, summing to 29 min.", "r²SCAN relaxation, 6 runs (spin-polarised): from 11 s (12 atoms, 240 k-points, 5 steps) to 3.2 min (48 atoms, 81 k-points, 6 steps) on 16 vCPUs, summing to 7.6 min.", "r²SCAN single point with band energies (12 atoms, 576 k-points, bands at 220 k-points, spin-polarised): 23 s on 16 vCPUs (AMD EPYC).", "Together these used 10 vCPU-hours."]}}